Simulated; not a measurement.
{"formula": "PdAuZn", "space_group": "Cm", "property": "Bader charges", "method": {"name": "r²SCAN, with Bader's analysis of the density", "program": "our DFT code", "known_error": "In our tests on over 100 crystals, our DFT code's and VASP's mean charges of an element differed by 0.01 e in the median, and by about 0.3 e at most, in perchlorates, where our DFT code's match a calculation with all the electrons."}, "notes": ["Sites are numbered by element in the order of the structure's list, and are given only where an element's atoms differ by 0.05 e or more.", "A Bader charge is not an oxidation state: in a salt it's usually smaller, and in an alloy it also counts how the atoms share the space.", "Our own script averages the atoms' charges, and gives any maximum of the density on a bond between two like atoms of a non-metal or metalloid to those atoms.", "Electrons between the atoms, as in an electride, count as an atom's unless the density has a maximum there.", "The values leave out spin–orbit coupling."], "structure": {"cell": {"a": 8.578, "b": 3.954, "c": 5.572, "beta": 103.74}, "sites": [["Pd", "2a", 0, 0, 0], ["Pd", "2a", 0.3231, 0, 0.6893], ["Au", "2a", 0.3271, 0, 0.1859], ["Au", "2a", 0.6531, 0, 0.3757], ["Zn", "2a", 0.6659, 0, 0.8682], ["Zn", "2a", 0.9851, 0, 0.5243]], "relaxed_in": "r²SCAN", "starting_structure": "a calculated one from the Open Quantum Materials Database"}, "values": {"mean_charges_e": {"Pd": -0.24, "Au": -0.35, "Zn": 0.59}, "charges_of_unlike_sites_e": {"Au1": -0.31, "Au2": -0.39}, "mean_basin_volumes_Å3": {"Pd": 16.3, "Au": 18.2, "Zn": 11.4}}, "ground_state": {"method": "r²SCAN", "program": "our DFT code", "energy_above_hull_meV_per_atom": 31, "magnetic_order": "none"}, "run_times": {"this_property": ["Our DFT code, r²SCAN single point with Bader charges (6 atoms, 972 k-points): 66 s on 4 vCPUs (AMD EPYC)."]}}